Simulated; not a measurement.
{"material": "amorphous SiO₂", "defect": "Ti in place of Si", "method": "These results are calculated by density functional theory, in the hybrid HSE06 unless a key names another functional. The film is modelled by 6 periodic cells, with no surface, which were chosen from 12 for a low energy, a wide gap and few dangling bonds. First the learned potential PET-MAD-S 1.6 quenched them from the melt at about 80 K/ps, with springs to keep hot anions from pairing. r²SCAN then aged each by keeping whichever of over 100 local disturbances lowered it, and r²SCAN+rVV10 relaxed it to zero stress. Plain r²SCAN then relaxed its atoms once more. Each site is a random Si atom of a cell. The film only relaxes about the defect, and isn't melted or annealed with it, so an impurity that was there during growth may be bonded otherwise. Our plane-wave PAW DFT code relaxed each charge at fixed volume and spin, first in r²SCAN (500 eV) from distorted starts and from the neighbouring charges' structures, and then in HSE06 (450 eV) from the best of those, at the k-point (¼, ¼, ¼), with Γ too for the band edges. Spin–orbit coupling and zero-point motion are left out. Charged cells have Kumagai and Oba's correction, and vertical levels that of Gake et al., both in our own code, with the film's dielectric constants from perturbation theory in r²SCAN, at Γ in one to three of its cells.", "known_error": "In our tests, mostly on vacancies, H and main-group guests in oxides and nitrides, a site's thermodynamic level in HSE06 moved by 0.05 eV in VASP at the same structures (root mean square), by 0.2 in a cell four times as large, and by 0.2 with 60% more starts, which moved a mean of six sites by 0.1. Most hardly moved, and a few by 1 eV or more. Those starts moved HSE06's vertical levels by 0.4 eV, and formation energies in both HSE06 and r²SCAN by 0.2, apart from two sites in Si₃N₄. Where we compared them, HSE06's gaps of such cells lay from about 1.5 eV under measured ones (SiO₂ and AlN) to about 1 over (Nb₂O₅), so whether a level near an edge is in a real film's gap isn't settled.", "check_against_measurements": "In HSE06, eleven vertical levels in amorphous oxides were 0.9 eV from measured absorption, photoemission and detrapping energies (root mean square), which misses our bar of 0.6, though an absorption also has the attraction that these leave out. The error in a change was 1.2 eV, against 2.1 for predicting none. HSE06's thermodynamic levels in two silicate glasses failed against redox potentials in melts: under 80% of pairs were in order, and changes were worse than predicting none. A melt compensates each charge and these cells don't, and the errors follow the defect's charge, by about 1 eV for each unit.", "warnings": ["Some of these results are doubtful; see the notes after them."], "definitions": "A level is the Fermi level at which two relaxed charges are equal in energy, whatever barrier lies between them. A vertical level keeps the atoms of its first charge, and has no attraction between electron and hole. Each method's edges are its own highest filled and lowest empty levels of the same cell with nothing added. They can be tail states, and they and the film's own traps can lie on the miscoordinated atoms that a fast quench leaves. U is the level at which a charge gains an electron less that at which it loses one. It is given only at sites where every carrier is on or beside the defect, and the spin on the Ti changes in both steps with no bond between anions made or broken, so its mean needn't be the difference of the mean levels. A carrier counts as spread if under about half of it lies in a sphere of 15 atoms' volume. So small a cell can't hold a shallow, hydrogen-like state. A state with no unpaired electron is spin-restricted. Each method has its own state of each charge, which is the lowest that it found, except that one with a spread carrier has to be 0.7 eV lower to count, and one with a carrier trapped elsewhere 0.5 eV. Charges that weren't tried can be lower, as the film itself can trap further carriers. A bond is any contact within 0.45 Å of the covalent radii's sum that no third atom bridges at over 80°. Formation energies have the Fermi level at the method's own valence edge, and exchange atoms with ω-Ti and Si. They leave out what the glass itself gained, where undoing the defect shows a gain. If the Ti held all the change, its formal valence would be the charge plus 4. An atom's spin or share is that in its Voronoi cell.", "charges_tried": ["+1", "0", "−1", "−2"], "site": "2 of 6", "place_angstrom": [2.36, 10.31, 0.25], "bonds_of_the_Si_that_was_there_in_r2scan": "O at 1.62, O at 1.63, O at 1.63, O at 1.63 Å", "the_host_cells_atoms_by_number_of_bonds_in_r2scan": {"O": {"2": 72}, "Si": {"4": 36}}, "structure_before_relaxing_made_from_the_r2scan_host": {"lattice_angstrom": [[11.727, 0.015, -0.007], [0.015, 11.403, 0.171], [-0.007, 0.171, 11.573]], "positions_angstrom": {"O1": [3.82, 2.45, 1.67], "O2": [4.86, 1.62, 11.24], "O3": [5.85, 9.45, 1.54], "O4": [7.17, 10.68, 3.38], "O5": [0.85, 3.22, 7.81], "O6": [8.36, 8.76, 2.03], "O7": [6.43, 3.31, 5.99], "O8": [9.11, 4.17, 11.43], "O9": [11.18, 3.27, 10.03], "O10": [3.22, 9.47, 1.35], "O11": [8.32, 3.77, 4.19], "O12": [1.16, 5.36, 11.24], "O13": [7.91, 1.78, 7.53], "O14": [8.79, 6.46, 0.84], "O15": [11.63, 5.28, 2.88], "O16": [5.78, 6.83, 11.23], "O17": [3.09, 5.37, 9.44], "O18": [7.32, 2.04, 10.7], "O19": [3.64, 5.29, 0.4], "O20": [8.17, 5.28, 6.36], "O21": [9.35, 11.15, 6.89], "O22": [2.46, 0.52, 0.26], "O23": [4.16, 6.84, 4.23], "O24": [1.59, 3.27, 2.78], "O25": [9.71, 1.6, 11.51], "O26": [4.35, 0.02, 2.32], "O27": [10.11, 4.2, 7.78], "O28": [1.82, 3.36, 5.32], "O29": [9.74, 2.1, 5.67], "O30": [3.39, 2.97, 7.4], "O31": [10.5, 1.63, 8.13], "O32": [2.71, 7.66, 7.98], "O33": [7.91, 6.12, 9.99], "O34": [2.26, 5.29, 6.94], "O35": [10.15, 9.5, 11.03], "O36": [11.37, 3.28, 1.02], "O37": [10.45, 6.17, 10.46], "O38": [9.48, 6.71, 3.33], "O39": [6.07, 1.78, 3.05], "O40": [0.41, 8.67, 6.94], "O41": [2.91, 10.07, 10.35], "O42": [8.49, 11.21, 10.05], "O43": [2.39, 10.21, 7.74], "O44": [5.48, 5.63, 2.1], "O45": [10.49, 5.0, 5.21], "O46": [3.56, 0.79, 8.89], "O47": [9.61, 8.83, 5.98], "O48": [8.69, 1.38, 3.32], "O49": [3.83, 4.37, 3.79], "O50": [10.86, 8.05, 1.54], "O51": [5.88, 4.16, 11.47], "O52": [2.65, 8.63, 5.55], "O53": [0.72, 6.24, 8.84], "O54": [0.58, 7.9, 10.9], "O55": [0.8, 9.96, 0.5], "O56": [4.88, 9.89, 8.46], "O57": [7.2, 9.56, 7.13], "O58": [11.51, 7.32, 4.8], "O59": [6.25, 5.4, 4.52], "O60": [7.83, 11.16, 0.94], "O61": [7.63, 8.71, 10.56], "O62": [7.03, 0.81, 5.27], "O63": [10.34, 6.71, 7.13], "O64": [10.8, 2.86, 3.47], "O65": [5.33, 1.24, 7.14], "O66": [3.54, 1.84, 4.09], "O67": [5.32, 2.93, 9.14], "O68": [4.46, 9.29, 3.81], "O69": [5.12, 8.33, 6.26], "O70": [9.31, 9.15, 8.58], "O71": [6.15, 7.63, 8.66], "O72": [2.7, 3.19, 10.94], "Si73": [8.33, 0.85, 11.11], "Si74": [0.28, 6.41, 10.38], "Si75": [0.06, 3.68, 2.53], "Si76": [5.88, 2.74, 10.65], "Si77": [4.47, 9.85, 2.3], "Si78": [10.8, 6.07, 4.03], "Si79": [5.82, 8.86, 7.63], "Si80": [11.47, 8.79, 0.22], "Si81": [9.37, 1.3, 7.03], "Si82": [6.67, 1.8, 6.49], "Si83": [3.46, 10.57, 8.91], "Si84": [10.33, 3.1, 11.4], "Si85": [8.88, 9.63, 10.06], "Si86": [6.84, 7.34, 10.1], "Si87": [11.11, 3.1, 8.43], "Si88": [3.4, 1.83, 0.23], "Si89": [8.82, 9.66, 7.13], "Si90": [2.02, 8.8, 7.04], "Si91": [7.33, 9.98, 1.93], "Si92": [4.92, 5.55, 3.63], "Si93": [4.12, 8.26, 4.99], "Si94": [10.93, 7.91, 6.2], "Si95": [4.49, 1.52, 2.82], "Si96": [7.23, 0.81, 3.68], "Si97": [7.3, 4.45, 5.26], "Si98": [9.41, 2.56, 4.17], "Si99": [9.04, 5.75, 11.09], "Si100": [2.69, 3.24, 3.97], "Si101": [2.24, 6.15, 8.3], "Si102": [2.64, 4.81, 10.9], "Si103": [4.38, 2.0, 8.19], "Si104": [9.36, 7.51, 1.93], "Si105": [5.25, 5.38, 0.51], "Si106": [9.77, 5.28, 6.65], "Si107": [2.07, 3.68, 6.87], "Ti108": [2.36, 10.31, 0.25]}}, "gap_in_hse06_ev": 7.51, "gap_in_r2scan_ev": 6.36, "levels": [{"charges": "+1/0", "above_valence_edge_in_hse06_ev": 0.17, "below_conduction_edge_in_hse06_ev": 7.34, "notes_on_hse06": ["Here a carrier lies mainly on the film's atoms beyond the defect's first neighbours at charge +1, in a trap that the film has anyway or that the defect made."]}, {"charges": "0/−1", "above_valence_edge_in_hse06_ev": 5.77, "below_conduction_edge_in_hse06_ev": 1.74, "above_valence_edge_in_r2scan_ev": 5.2}, {"charges": "−1/−2", "above_valence_edge_in_hse06_ev": 8.78, "below_conduction_edge_in_hse06_ev": -1.27, "above_valence_edge_in_r2scan_ev": 7.69, "notes_on_hse06": ["Here it lies above the conduction edge, so charge −2 is at best metastable."]}], "vertical_levels": [{"from_charge": "0", "to_charge": "−1", "above_valence_edge_in_hse06_ev": 7.3, "below_conduction_edge_in_hse06_ev": 0.21}, {"from_charge": "−1", "to_charge": "0", "above_valence_edge_in_hse06_ev": 4.32, "below_conduction_edge_in_hse06_ev": 3.19}, {"from_charge": "−2", "to_charge": "−1", "above_valence_edge_in_hse06_ev": 7.45, "below_conduction_edge_in_hse06_ev": 0.06}], "u_by_charge_in_hse06_ev": {"−1": 3.0}, "states_in_hse06": [{"charge": "+1", "unpaired_electrons": 1, "carriers": "some trapped elsewhere in the film", "lowest_of_the_charges_tried_at_fermi_levels": "below 0.17 eV", "correction_included_in_hse06_ev": 0.49, "bonds_of_the_added_Ti": "O at 1.79, O at 1.80, O at 1.80, O at 1.84 Å", "atoms_with_most_spin": [{"atom": "O2", "spin": 0.47, "from_the_added_atom_angstrom": 3.8, "bonds": "Si at 1.66, Si at 1.69 Å"}, {"atom": "O1", "spin": 0.45, "from_the_added_atom_angstrom": 4.3, "bonds": "Si at 1.67, Si at 1.69 Å"}], "other_minima": [{"uncorrected_energy_over_this_in_hse06_ev": 0.51, "unpaired_electrons": 1, "carriers": "on or beside the defect"}, {"uncorrected_energy_over_this_in_hse06_ev": 0.56, "unpaired_electrons": 1, "carriers": "on or beside the defect"}], "unpaired_electrons_tried_in_either_method": [1], "starts": {"HSE06": 3, "r²SCAN": 9}, "largest_force_ev_per_angstrom": 0.031, "relaxed_positions_of_atoms_that_moved_over_0.15_angstrom": {"O2": [4.75, 1.77, 11.39], "O6": [8.29, 8.64, 2.12], "O10": [3.24, 9.28, 1.47], "O12": [1.13, 5.51, 11.3], "O14": [8.64, 6.35, 0.87], "O17": [3.07, 5.52, 9.48], "O18": [7.24, 1.98, 10.9], "O22": [2.3, 0.65, 0.27], "O35": [9.99, 9.47, 11.1], "O38": [9.42, 6.54, 3.35], "O50": [10.73, 7.87, 1.54], "O55": [0.53, 9.93, 0.73], "O72": [2.59, 3.34, 10.94], "Si80": [11.28, 8.75, 0.3], "Si88": [3.18, 1.94, 0.19], "Si102": [2.6, 4.97, 10.93], "Si104": [9.25, 7.36, 1.97], "Ti108": [2.24, 10.22, 0.3]}}, {"charge": "0", "unpaired_electrons": 0, "lowest_of_the_charges_tried_at_fermi_levels": "above 0.17 eV and below 5.77 eV", "formation_energy_in_r2scan_ev": -0.67, "bonds_of_the_added_Ti": "O at 1.79, O at 1.81, O at 1.81, O at 1.81 Å", "unpaired_electrons_tried_in_either_method": [0], "starts": {"HSE06": 1, "r²SCAN": 7}, "largest_force_ev_per_angstrom": 0.026, "relaxed_positions_of_atoms_that_moved_over_0.15_angstrom": {"O6": [8.25, 8.67, 2.11], "O10": [3.22, 9.36, 1.49], "O14": [8.67, 6.37, 0.89], "O35": [10.04, 9.37, 11.06], "O38": [9.38, 6.59, 3.38], "O41": [2.87, 10.02, 10.2], "O43": [2.43, 10.24, 7.59], "O50": [10.72, 7.95, 1.62], "O53": [0.7, 6.37, 8.93], "O54": [0.56, 7.94, 11.06], "O55": [0.52, 9.99, 0.7], "O68": [4.57, 9.37, 3.89], "Si80": [11.32, 8.75, 0.34], "Si104": [9.24, 7.41, 1.99]}}, {"charge": "−1", "unpaired_electrons": 1, "carriers": "on or beside the defect", "lowest_of_the_charges_tried_at_fermi_levels": "above 5.77 eV", "formation_energy_in_r2scan_ev": 4.53, "correction_included_in_hse06_ev": 0.38, "bonds_of_the_added_Ti": "O at 1.91, O at 1.92, O at 1.93, O at 1.93 Å", "atoms_with_most_spin": [{"atom": "Ti108", "spin": 0.89}], "unpaired_electrons_tried_in_either_method": [1], "starts": {"HSE06": 1, "r²SCAN": 9}, "largest_force_ev_per_angstrom": 0.033, "relaxed_positions_of_atoms_that_moved_over_0.15_angstrom": {"O1": [3.64, 2.38, 1.67], "O3": [5.77, 9.69, 1.47], "O5": [0.76, 3.06, 7.74], "O6": [8.06, 8.59, 2.13], "O10": [3.2, 9.07, 1.53], "O14": [8.63, 6.33, 0.93], "O15": [11.48, 5.27, 2.82], "O17": [3.07, 5.58, 9.49], "O18": [7.28, 1.96, 10.86], "O22": [2.25, 0.68, 0.06], "O24": [1.54, 3.37, 2.91], "O26": [3.97, -0.1, 2.4], "O28": [1.95, 3.46, 5.42], "O30": [3.34, 3.15, 7.65], "O31": [10.35, 1.65, 8.12], "O32": [2.73, 7.71, 7.83], "O34": [1.95, 5.34, 7.14], "O35": [10.06, 9.39, 11.1], "O37": [10.48, 6.27, 10.66], "O38": [9.29, 6.59, 3.44], "O39": [5.89, 1.6, 2.92], "O40": [0.48, 8.72, 6.78], "O41": [3.0, 9.93, 10.18], "O43": [2.46, 10.28, 7.58], "O48": [8.54, 1.48, 3.26], "O50": [10.58, 8.0, 1.73], "O52": [2.73, 8.7, 5.43], "O53": [0.73, 6.64, 9.07], "O54": [0.57, 8.01, 11.33], "O55": [0.41, 10.07, 1.0], "O56": [4.94, 9.91, 8.3], "O60": [7.99, 11.06, 1.01], "O62": [6.92, 0.9, 5.22], "O65": [5.18, 1.42, 7.0], "O68": [4.74, 9.24, 3.82], "O69": [5.16, 8.18, 6.24], "O72": [2.75, 3.33, 10.88], "Si74": [0.31, 6.6, 10.62], "Si80": [11.28, 8.85, 0.54], "Si88": [3.26, 1.87, 0.17], "Si90": [2.08, 8.88, 6.89], "Si95": [4.28, 1.4, 2.78], "Si101": [2.15, 6.33, 8.39], "Si104": [9.12, 7.39, 2.04], "Ti108": [2.2, 10.17, 0.29]}}, {"charge": "−2", "unpaired_electrons": 2, "carriers": "on or beside the defect", "formation_energy_in_r2scan_ev": 12.22, "correction_included_in_hse06_ev": 1.65, "bonds_of_the_added_Ti": "O at 2.05, O at 2.06, O at 2.07, O at 2.10 Å", "atoms_with_most_spin": [{"atom": "Ti108", "spin": 1.7}], "other_minima": [{"uncorrected_energy_over_this_in_hse06_ev": 0.22, "unpaired_electrons": 0}], "unpaired_electrons_tried_in_either_method": [0, 2], "starts": {"HSE06": 2, "r²SCAN": 15}, "largest_force_ev_per_angstrom": 0.024, "relaxed_positions_of_atoms_that_moved_over_0.15_angstrom": {"O1": [3.5, 2.31, 1.69], "O2": [4.71, 1.65, 11.33], "O3": [5.7, 9.84, 1.45], "O5": [0.68, 2.9, 7.64], "O6": [7.87, 8.52, 2.14], "O7": [6.48, 3.48, 6.0], "O10": [3.19, 8.9, 1.61], "O11": [8.3, 3.91, 4.15], "O12": [1.2, 5.47, 11.36], "O13": [7.68, 1.71, 7.49], "O14": [8.64, 6.33, 0.94], "O15": [11.38, 5.27, 2.78], "O17": [3.09, 5.65, 9.53], "O18": [7.24, 1.91, 10.92], "O21": [9.21, 11.15, 6.79], "O22": [2.12, 0.71, -0.04], "O24": [1.49, 3.43, 3.01], "O26": [3.81, -0.18, 2.52], "O28": [2.06, 3.59, 5.49], "O29": [9.51, 2.12, 5.64], "O30": [3.24, 3.15, 7.83], "O31": [10.21, 1.64, 8.13], "O32": [2.76, 7.63, 7.7], "O34": [1.71, 5.28, 7.37], "O35": [10.04, 9.27, 11.09], "O37": [10.52, 6.29, 10.69], "O38": [9.21, 6.59, 3.48], "O39": [5.77, 1.53, 2.87], "O40": [0.52, 8.71, 6.72], "O41": [3.08, 9.75, 10.1], "O43": [2.51, 10.25, 7.53], "O48": [8.43, 1.54, 3.24], "O50": [10.44, 8.12, 1.85], "O52": [2.77, 8.72, 5.36], "O53": [0.8, 6.91, 9.23], "O54": [0.54, 8.02, 11.62], "O55": [0.2, 10.24, 1.09], "O56": [4.99, 9.9, 8.21], "O57": [7.26, 9.35, 7.01], "O58": [11.43, 7.3, 4.67], "O60": [8.02, 11.01, 1.03], "O62": [6.82, 0.94, 5.19], "O63": [10.5, 6.72, 7.1], "O65": [5.06, 1.54, 6.94], "O67": [5.4, 2.8, 9.19], "O68": [4.85, 9.19, 3.79], "O69": [5.17, 8.1, 6.2], "O72": [2.77, 3.37, 10.88], "Si74": [0.33, 6.7, 10.75], "Si76": [5.82, 2.65, 10.76], "Si77": [4.31, 9.71, 2.32], "Si78": [10.65, 6.04, 3.99], "Si79": [5.86, 8.73, 7.53], "Si80": [11.21, 8.95, 0.66], "Si81": [9.15, 1.29, 6.98], "Si82": [6.5, 1.93, 6.41], "Si83": [3.55, 10.47, 8.81], "Si88": [3.16, 1.84, 0.15], "Si90": [2.13, 8.86, 6.83], "Si93": [4.23, 8.21, 4.88], "Si95": [4.15, 1.34, 2.79], "Si96": [7.03, 0.82, 3.61], "Si97": [7.34, 4.61, 5.26], "Si98": [9.26, 2.61, 4.12], "Si101": [2.12, 6.38, 8.47], "Si102": [2.68, 4.97, 10.96], "Si104": [9.03, 7.41, 2.08], "Si107": [1.94, 3.71, 7.08], "Ti108": [2.13, 10.07, 0.27]}}], "notes_on_the_results": {"warnings": ["HSE06 often shares a hole between two O in silica, as at five of our six sites of Al there, where spin resonance finds it on one."]}}